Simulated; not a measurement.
{"material": "amorphous Sb₂₀Ag₁₅As₁₅Se₅₀", "nominal_atomic_percent": {"Ag": 15.0, "As": 15.0, "Sb": 20.0, "Se": 50.0}, "how_its_cells_were_made": "The learned potential PET-MAD-S 1.6 cooled 6 melts of about 100 atoms (starting temperature 1000 to 1200 K) at 8.2 to 9.5 K/ps, under 1 GPa and with its pressure corrected to DFT's, to 45% of their starting temperature, and then to 300 K in a few ps. VASP, in r²SCAN+rVV10 without spin, then relaxed each glass's atoms and volume at 0 K. The melts were cooled under a load, which was chosen to bring six trial glasses near their measured densities. So fast a quench leaves more disorder than a real glass has, and the composition may really crystallise or unmix.", "cell": "Number 5 of 6. One cell's values scatter about the glass's.", "atoms_in_the_cell": {"Ag": 15, "As": 15, "Sb": 20, "Se": 50}, "structure": {"method": "A learned potential's quench, last relaxed in r²SCAN+rVV10 by our DFT code.", "cubic_cell_side_angstrom": 13.948, "positions_angstrom": {"Ag": [[9.79, 11.41, 6.92], [5.15, 7.87, 12.47], [8.74, 5.21, 8.16], [10.98, 10.9, 13.23], [4.72, 3.34, 9.91], [2.65, 1.34, 11.71], [5.47, 6.22, 9.87], [1.99, 10.71, 7.27], [8.37, 9.13, 2.14], [3.34, 9.25, 0.45], [6.51, 1.93, 2.36], [1.73, 11.0, 12.8], [4.58, 0.02, 0.18], [6.99, 1.69, 13.52], [0.88, 4.34, 13.66]], "As": [[7.2, 9.06, 9.09], [8.22, 10.17, 11.11], [10.99, 8.59, 9.82], [1.65, 5.25, 3.59], [7.25, 3.85, 9.8], [5.94, 11.58, 0.05], [10.6, 0.33, 3.86], [11.89, 9.13, 3.34], [8.77, 13.76, 12.44], [3.67, 8.07, 7.46], [9.52, 4.87, 1.44], [10.98, 9.07, 5.65], [9.66, 12.06, 4.4], [8.14, 12.52, 10.3], [13.31, 8.29, 13.52]], "Sb": [[1.57, 7.71, 10.63], [4.55, 5.03, 5.67], [8.48, 1.87, 4.78], [7.57, 6.44, 4.1], [10.31, 1.62, 8.72], [7.78, 4.46, 12.33], [13.69, 12.87, 9.67], [4.57, 12.83, 9.78], [13.9, 11.72, 1.58], [0.15, 13.18, 5.92], [2.23, 1.64, 2.67], [11.91, 1.75, 0.6], [12.69, 6.96, 8.46], [13.0, 2.06, 11.06], [5.87, 10.17, 5.46], [5.05, 5.86, 1.3], [10.73, 6.46, 11.54], [7.05, 12.4, 3.92], [4.47, 0.84, 5.95], [2.36, 8.93, 3.83]], "Se": [[2.16, 2.12, 5.23], [11.84, 0.55, 5.89], [5.86, 9.82, 1.64], [13.42, 11.18, 7.66], [0.36, 1.6, 13.27], [4.58, 0.32, 2.72], [6.68, 6.26, 6.66], [8.72, 8.78, 4.89], [5.81, 4.32, 3.32], [13.66, 3.71, 3.6], [8.84, 2.48, 1.35], [2.72, 7.23, 12.92], [3.36, 5.95, 8.53], [9.23, 8.01, 8.26], [13.78, 0.06, 2.69], [10.43, 10.86, 2.4], [11.26, 4.93, 9.29], [7.31, 6.87, 11.5], [5.89, 10.43, 11.81], [8.29, 12.05, 0.18], [12.57, 4.23, 1.58], [2.51, 11.63, 1.21], [10.92, 8.43, 13.71], [13.34, 6.21, 12.27], [11.07, 3.13, 12.43], [13.83, 9.67, 11.52], [2.15, 12.78, 10.93], [10.24, 12.75, 9.12], [3.98, 1.05, 8.53], [7.07, 11.02, 7.65], [5.39, 3.91, 13.27], [1.6, 7.94, 6.19], [0.37, 0.79, 8.04], [3.16, 9.51, 9.4], [5.87, 2.97, 6.53], [9.84, 5.11, 3.82], [11.75, 6.82, 6.03], [5.24, 0.59, 11.73], [0.7, 7.18, 2.61], [13.67, 10.61, 4.02], [7.89, 1.55, 9.55], [7.43, 13.81, 6.14], [0.52, 3.98, 10.0], [9.87, 3.13, 6.61], [7.79, 6.62, 1.1], [11.12, 13.34, 12.67], [2.7, 4.33, 1.61], [3.63, 11.49, 5.48], [2.51, 3.88, 11.32], [4.5, 7.43, 3.71]]}}, "density": {"method": "The volume that VASP's r²SCAN+rVV10 gave after the learned potential's quench.", "known_error": "It was about 4% under the measured density in 32 chalcogenide glasses and films.", "g_per_cm3": 5.58}, "thermal_conductivity": {"method": "Calculated by the harmonic theory of Allen and Feldman, in r²SCAN+rVV10 without spin, by our plane-wave PAW DFT code. That relaxed the cell's atoms again at its volume, to 0.003 eV/Å, and found its force constants by perturbation theory, at 420 eV and Γ. They were interpolated to 4×4×4 wavevectors, with the long-ranged forces of the Born charges. A mode's diffusivity sums its couplings to the others by the heat flux, and we gave that sum's delta function a Gaussian's standard deviation of 0.35 meV, which is four spacings of the lower half of the modes. The modes have Bose–Einstein statistics, and the structure is frozen at every temperature. Anharmonicity, the long free paths of sound waves, any electrons' heat and a film's interfaces are left out.", "known_error": "It usually reads low, and it failed its check on changes. For about 35 chalcogenide glasses and films at room temperature, it gave a median of about 0.75 of the measured value, and 0.6 to 1.15 for eight in ten. Most bulk selenides read about 0.7, as did Ge₂Sb₂Te₅, the best-measured film, while one laboratory's films and two Te-rich glasses mostly read high. It followed the changes among bulk Ge–Ga–Se glasses, but among like tellurides it did worse than assuming none. Other temperatures are unchecked, and many such glasses soften or crystallise below 600 K.", "at_300_k_w_per_m_k": 0.174, "along_x_y_and_z_at_300_k_w_per_m_k": [0.177, 0.161, 0.185], "by_temperature_w_per_m_k": {"100 K": 0.158, "150 K": 0.168, "200 K": 0.171, "250 K": 0.173, "300 K": 0.174, "400 K": 0.175, "500 K": 0.176, "600 K": 0.176}}, "dielectric_response": {"method": "Perturbation theory in r²SCAN+rVV10 by our DFT code, on one shifted k-point, with the ions' part from the harmonic modes at Γ. One soft mode can dominate that part in a cell.", "known_error": "These weren't checked against measurements, and defect levels in a quenched cell's gap can inflate them. In 99 chalcogenide cells the electronic constant was a median 6% above that of a method in VASP, and the static one 9%. In this cell, the program warned that the k-points may be too few for this response.", "electronic_dielectric_constant": 12.8, "static_dielectric_constant": 27.5, "mean_born_charges_e": {"Ag": 1.04, "As": 1.16, "Sb": 3.28, "Se": -1.97}}, "run_times": ["r²SCAN+rVV10 relaxation, perturbation theory with a field and Allen–Feldman sums in our DFT code (100 atoms): 3,533 s on 16 vCPUs (AMD EPYC)."]}